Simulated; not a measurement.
{"formula": "ErVO4", "space_group": "I4_1/amd", "property": "relaxed structure and ground state", "method": {"name": "HSEsol", "program": "our DFT code", "in_general": "The crystal is relaxed with density functional theory in our DFT code, a plane-wave PAW code, using HSEsol, a hybrid of PBEsol with a quarter of exact exchange at short range, with spin. DFT starts from a learned potential's guess (PET-MAD or PET-OMat) where that lies near the starting structure, and from the starting structure too where the guess goes far. A few collinear magnetic orders are tried wherever a moment survives, and the relaxation keeps the starting symmetry unless such an order lowers it. All this is at 0 K, for perfectly ordered crystals, without zero-point energy, spin–orbit coupling, a Hubbard U or long-range dispersion forces. Here r²SCAN relaxes each crystal first and searches its magnetic orders. HSEsol then relaxes it again on a coarser k-mesh, and its energy is corrected to the usual mesh by the change that r²SCAN shows between the two. In HSE06, where we tested it, that leaves an error of about 2 meV per atom in an insulator, and up to 20 in a metal. Where both functionals give a crystal no moments and a gap of over 0.15 eV, and r²SCAN shows that the coarser mesh displaces its structure, that is corrected in the same way.", "caveats": ["Holding 4f in the core can leave false steps in formation energy against La and Lu, which keep it in the valence. We haven't measured them in HSEsol. A frozen 4f shell overstates the lanthanides' contraction. In our r²SCAN tests against measured cells, insulators' volumes were typically 2% too large with Pr or Nd and 1 to 2% too small with Dy to Tm, against 0.5% too large with Y, La or Lu.", "HSEsol keeps HSE06's screening length, which HSE06's authors chose partly by its agreement with 13 solids' measured band gaps, and this crystal may have been among them.", "Our PAW files hold the 4f electrons of Er in the core, as those of a trivalent ion, so its 4f moments and levels are left out unless a method treats that shell by name."]}, "notes": ["Er is calculated as trivalent, with its 4f electrons held in the core, so their moment and levels are left out. Its PAW file is pslibrary's, regenerated by Quantum ESPRESSO 7.5's atomic code with an added f projector that was set by agreement with VASP.", "Holding 4f in the core can leave false steps in formation energy against La and Lu, which keep it in the valence. We haven't measured them in HSEsol. A frozen 4f shell overstates the lanthanides' contraction. In our r²SCAN tests against measured cells, insulators' volumes were typically 2% too large with Pr or Nd and 1 to 2% too small with Dy to Tm, against 0.5% too large with Y, La or Lu."], "values": {"volume_Å3_per_atom": 12.61, "density_g_per_cm3": 6.19, "band_gap_eV": 4.57, "least_direct_gap_eV": 4.57, "magnetic_order_without_4f_moments": "none"}, "structure": {"origin_choice": 2, "cell": {"a": 7.004, "c": 6.169}, "sites": [["Er", "4a", 0, 0.75, 0.125], ["V", "4b", 0, 0.25, 0.375], ["O", "16h", 0, 0.0653, 0.1998]], "relaxed_in": "HSEsol", "starting_structure": "a measured one from the Crystallography Open Database", "before_relaxation": {"space_group": "I4_1/amd", "origin_choice": 2, "cell": {"a": 7.098, "c": 6.272}, "sites": [["Er", "4a", 0, 0.75, 0.125], ["V", "4b", 0, 0.25, 0.375], ["O", "16h", 0, 0.063, 0.2]]}}, "measured": ["Measured at an unlisted temperature: a = 7.098 Å and c = 6.272 Å (Baglio and Sovers, Journal of Solid State Chemistry 3, 458, 1971; COD 1527109). The relaxed volume is 4.2% smaller. In the measured cell, the relaxed fractional coordinates put every atom within 0.02 Å of its measured place."], "notes_on_the_results": {"notes": ["Relaxed ErVO₄: space group I4_1/amd, 12 atoms in the primitive cell, 12.61 Å³ per atom, 6.19 g/cm³", "Neighbours: Er has 8 O (4 at 2.26 and 4 at 2.39 Å) [distorted ErO₈ triangular dodecahedron]. V has 4 O at 1.69 Å [VO₄ tetrahedron, angles 100 to 114°]. O has 1 V at 1.69 Å and 2 Er at 2.26 and 2.39 Å. The shortest Er–V distance is 3.08 Å, Er–Er 3.83 Å and V–V 3.83 Å.", "Formation energy: −3.232 eV per atom, from hcp Er (space group P6_3/mmc), bcc V (space group Im-3m, ferromagnetic in the lowest state that our search found in HSEsol, unlike the real metal) and O₂ molecules.", "Magnetism: no moments. Er's 4f moment is left out, since its 4f electrons are held in the core.", "r²SCAN had relaxed the crystal to 12.94 Å³ per atom.", "Band gap (HSEsol): 4.57 eV, direct, at Γ. On this structure r²SCAN's gap is 3.47 eV, and direct."]}, "run_times": {"this_calculation": ["The learned potential PET-OMat, first guess at the structure, which DFT may not use (12 atoms): 9 s on 4 vCPUs (AMD EPYC).", "Our DFT code, r²SCAN single point, 4 runs (12 atoms): from 5 s (3×3×3 k-mesh) to 10 s (256 k-points) on 4 vCPUs, summing to 33 s.", "Our DFT code, r²SCAN relaxation (12 atoms, 4×4×4 k-mesh, 6 steps): 9 s on 4 vCPUs (AMD EPYC).", "Our DFT code, HSEsol relaxation (12 atoms, 3×3×3 k-mesh, 5 steps): 72 s on 16 vCPUs (Intel Xeon).", "Our DFT code, r²SCAN single point with band energies, 3 runs (12 atoms, 4×4×4 k-mesh): from 4 s (bands at 9 k-points) to 6 s (bands at 60 k-points) on 4 vCPUs (AMD EPYC), summing to 14 s.", "Our DFT code, HSEsol single point with band energies (12 atoms, 32 k-points, bands at 1 k-point): 28 s on 16 vCPUs (Intel Xeon).", "Together these used 31 vCPU-minutes."]}}